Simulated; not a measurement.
{"material": "ScNi₂Ga on ZnTe(110)", "family": "metallic compounds on III–V and II–VI semiconductors", "design": {"semiconductor": "ZnTe", "face": "(110)", "contact": "ScNi2Ga"}, "name": "ScNi₂Ga on ZnTe(110)", "semiconductor": "ZnTe", "semiconductor_face": "(110)", "contact": "ScNi2Ga", "contact_structure": "relaxed from COD 1523490", "contact_space_group": "Fm-3m", "spin": "none, so any magnetic order is left out", "terminating_element": null, "segregated_element": null, "method": "Periodic cells of alternating semiconductor and contact, each with two interfaces and its own orientation of the contact, which takes the strain. The learned potential PET-MAD chose each cell's endings and arrangement. Our DFT code then relaxed all but the semiconductor's middle in r²SCAN (PAW, 480 eV). A barrier joins r²SCAN's Fermi level to the bulk's HSE06 band edges through the electrostatic potential in that middle, with spin–orbit coupling in the valence edge. It and the interface energy are means of the cell's two interfaces. The interface energy is against the bulk semiconductor and the strained contact, whose strain energy is the learned potential's, at the chemical potentials given, which are in the middle of any range that is left free, and against the pure element for any added atoms. That with no reservoir has each cell at the potentials that favour it least, of those that the two crystals allow. A relaxation has settled once its forces are under 0.12 eV/Å and the next step promises under 0.03 eV, or once they are under 0.35 eV/Å and two steps have gained under 0.03 eV.", "check_against_measurements": {"summary": "This method failed its comparison with measurements on such contacts. Against 47 published barriers of cleanly laid contacts on III–V crystals, nearly all pure metals and two on an antimony-covered face, it was 0.30 eV off (root mean square), and 0.19 eV too low on average. The difference between two contacts on one crystal was 0.22 eV off, which is worse than the 0.17 eV of predicting none, though the difference between two semiconductors under one metal did beat that. These compounds, the ordered alloys and interface energies are unchecked. So these values are this method's, and aren't known to be a real contact's.", "properties": {}}, "notes": ["every interface is clean and at 0 K; the search lets the outer 3 to 4 Å of each crystal mix, which for a reactive metal can take up most or all of the contact, as that may be only 11 Å thick", "the search is short and can miss the lowest arrangement, and the barriers have no image lowering or band bending", "the k-mesh is shifted to leave out the zone's centre, so states at a band's very edge aren't sampled; a negative barrier means that the Fermi level lies in the band, and its size is rough", "VASP supplied the band edges' small steps from the k-mesh to the true extrema, and the spin–orbit shift", "the comparison with measurements above has no II–VI crystal; in a separate one, electron barriers on ZnS, ZnTe and CdTe were nearly 0.4 eV too low"], "caution": "Some of these results are doubtful; see the notes after them.", "electron_barrier_eV": 0.31, "hole_barrier_eV": 1.64, "hse06_band_gap_eV": 1.96, "interface_energy_J_per_m2": -0.06, "interface_energy_with_no_reservoir_J_per_m2": 0.83, "values_are": "means over the cells", "cells_without_a_result": 0, "barrier_standard_error_eV": 0.14, "barrier_standard_error_is": "from the 0.14 eV by which such a contact's cells usually scatter", "chemical_potentials_against_the_elements_eV": {"Zn": -0.57, "Te": -0.57, "Sc": -0.76, "Ni": -0.38, "Ga": -0.76}, "cells": [{"contact_face": "(110)", "contact_strains_percent": [2.1, 2.1], "area_angstrom2": 52.9, "formula": "Ga12Ni25Sc15Te24Zn21", "electron_barrier_eV": 0.31, "hole_barrier_eV": 1.64, "interface_energy_J_per_m2": -0.06, "rough_electron_barriers_at_the_semiconductors_upper_and_lower_faces_from_the_field_in_its_middle_eV": [0.19, 0.44], "k_mesh": [4, 4, 1], "largest_force_eV_per_angstrom": 0.05, "relaxation_settled": true, "thickest_mixed_layer_angstrom": 0.2, "contact_atoms": 52, "contact_atoms_over_3.6_angstrom_from_the_semiconductors": 34, "structure_from_the_learned_potential": {"lattice_angstrom": [[4.324, 6.115, 0.0], [-4.324, 6.115, 0.0], [4.064, -0.122, 38.57]], "species": ["Sc", "Sc", "Ga", "Ga", "Ni", "Ni", "Ni", "Ni", "Ga", "Ni", "Ga", "Ni", "Ni", "Ni", "Sc", "Sc", "Zn", "Sc", "Te", "Te", "Te", "Te", "Zn", "Zn", "Zn", "Te", "Zn", "Te", "Te", "Te", "Zn", "Zn", "Te", "Te", "Zn", "Zn", "Te", "Te", "Zn", "Zn", "Te", "Te", "Zn", "Zn", "Te", "Te", "Zn", "Zn", "Te", "Te", "Zn", "Zn", "Zn", "Te", "Te", "Zn", "Zn", "Zn", "Te", "Te", "Te", "Te", "Sc", "Sc", "Ni", "Sc", "Ni", "Ni", "Ga", "Sc", "Ni", "Ni", "Ga", "Ni", "Ni", "Sc", "Sc", "Ga", "Ga", "Ni", "Ni", "Ni", "Ni", "Sc", "Sc", "Ga", "Ga", "Ni", "Ni", "Ni", "Ni", "Sc", "Sc", "Ga", "Ga", "Ni", "Ni"], "cartesian_positions_angstrom": [[-1.878, 4.709, -16.226], [2.423, 4.718, -16.176], [-1.899, 7.811, -16.071], [2.425, 7.764, -16.067], [-4.037, 6.336, -16.104], [0.272, 9.222, -16.089], [0.261, 6.35, -16.046], [0.257, 3.09, -16.028], [0.332, 10.832, -14.264], [-1.858, 6.083, -14.174], [0.254, 4.72, -14.135], [2.342, 6.085, -14.109], [-1.847, 3.354, -14.078], [-1.955, 9.488, -14.018], [0.236, 1.63, -13.894], [0.234, 7.807, -13.895], [3.237, 4.854, -12.229], [-2.087, 4.822, -11.937], [2.36, 7.851, -11.946], [-1.963, 7.778, -11.942], [0.031, 4.68, -9.847], [0.055, 10.749, -9.777], [2.14, 3.066, -9.679], [-2.041, 3.023, -9.559], [-0.039, 6.058, -7.583], [-2.155, 7.641, -7.569], [-4.31, 6.131, -7.53], [2.137, 7.58, -7.524], [0.0, 10.701, -5.405], [0.0, 4.586, -5.405], [2.162, 3.057, -5.405], [-2.162, 3.057, -5.405], [-2.162, 7.643, -3.243], [2.162, 7.643, -3.243], [-4.324, 6.115, -3.243], [0.0, 6.115, -3.243], [0.0, 10.701, -1.081], [0.0, 4.586, -1.081], [-2.162, 9.172, -1.081], [-2.162, 3.057, -1.081], [-2.162, 7.643, 1.081], [2.162, 7.643, 1.081], [-4.324, 6.115, 1.081], [0.0, 6.115, 1.081], [0.0, 10.701, 3.243], [0.0, 4.586, 3.243], [-2.162, 9.172, 3.243], [-2.162, 3.057, 3.243], [-2.162, 7.643, 5.405], [2.162, 7.643, 5.405], [-4.324, 6.115, 5.405], [0.0, 6.115, 5.405], [2.164, 9.156, 7.533], [0.004, 4.548, 7.553], [-0.002, 10.663, 7.553], [-2.159, 9.126, 7.576], [0.016, 6.063, 9.636], [0.008, 12.179, 9.636], [2.166, 7.713, 9.771], [-2.156, 7.737, 9.888], [0.074, 4.659, 11.944], [-0.064, 10.773, 11.944], [0.156, 7.736, 12.05], [-0.15, 1.621, 12.05], [-2.157, 9.094, 12.072], [-2.156, 4.511, 13.923], [-0.029, 6.216, 14.162], [0.043, 0.1, 14.159], [-2.158, 7.639, 14.085], [2.168, 4.688, 14.075], [-0.07, 9.053, 14.234], [0.073, 2.937, 14.235], [2.167, 7.679, 14.196], [-2.159, 6.026, 16.034], [2.16, 6.126, 16.194], [-0.006, 7.638, 16.255], [0.018, 1.52, 16.255], [0.008, 10.71, 16.172], [0.001, 4.596, 16.175], [2.168, 3.11, 16.162], [-2.154, 3.128, 16.157], [-0.0, 9.245, 18.287], [0.007, 3.122, 18.289], [-2.154, 4.62, 18.272], [2.17, 4.593, 18.297], [-2.157, 7.637, 18.247], [2.167, 7.676, 18.264], [-0.008, -0.046, 18.3], [0.028, 6.078, 18.304], [-2.146, 6.176, 20.342], [2.152, 6.192, 20.339], [0.005, 7.678, 20.348], [0.007, 1.53, 20.347], [0.019, 10.714, 20.394], [-0.0, 4.599, 20.381], [2.157, 3.0, 20.331], [-2.14, 3.033, 20.34]]}, "structure_relaxed_in_r2scan": {"lattice_angstrom": [[4.324, 6.115, 0.0], [-4.324, 6.115, 0.0], [4.048, -0.131, 38.565]], "species": ["Sc", "Sc", "Ga", "Ga", "Ni", "Ni", "Ni", "Ni", "Ga", "Ni", "Ga", "Ni", "Ni", "Ni", "Sc", "Sc", "Zn", "Sc", "Te", "Te", "Te", "Te", "Zn", "Zn", "Zn", "Te", "Zn", "Te", "Te", "Te", "Zn", "Zn", "Te", "Te", "Zn", "Zn", "Te", "Te", "Zn", "Zn", "Te", "Te", "Zn", "Zn", "Te", "Te", "Zn", "Zn", "Te", "Te", "Zn", "Zn", "Zn", "Te", "Te", "Zn", "Zn", "Zn", "Te", "Te", "Te", "Te", "Sc", "Sc", "Ni", "Sc", "Ni", "Ni", "Ga", "Sc", "Ni", "Ni", "Ga", "Ni", "Ni", "Sc", "Sc", "Ga", "Ga", "Ni", "Ni", "Ni", "Ni", "Sc", "Sc", "Ga", "Ga", "Ni", "Ni", "Ni", "Ni", "Sc", "Sc", "Ga", "Ga", "Ni", "Ni"], "cartesian_positions_angstrom": [[-1.859, 4.687, -16.243], [2.432, 4.72, -16.169], [-1.886, 7.822, -16.064], [2.443, 7.745, -16.069], [-4.0, 6.331, -16.112], [0.288, 9.209, -16.076], [0.256, 6.383, -16.051], [0.27, 3.041, -15.998], [0.358, 10.835, -14.254], [-1.83, 6.057, -14.224], [0.259, 4.721, -14.162], [2.329, 6.087, -14.107], [-1.819, 3.335, -14.091], [-1.963, 9.513, -13.993], [0.256, 1.607, -13.894], [0.225, 7.826, -13.894], [3.276, 4.867, -12.249], [-2.144, 4.831, -12.009], [2.363, 7.861, -11.958], [-1.955, 7.791, -11.929], [0.004, 4.675, -9.827], [0.024, 10.724, -9.742], [2.114, 3.07, -9.7], [-2.062, 3.022, -9.576], [-0.053, 6.065, -7.609], [-2.168, 7.656, -7.55], [-4.316, 6.139, -7.556], [2.134, 7.592, -7.512], [0.0, 10.701, -5.405], [0.0, 4.586, -5.405], [2.162, 3.057, -5.405], [-2.162, 3.057, -5.405], [-2.162, 7.643, -3.243], [2.162, 7.643, -3.243], [-4.324, 6.115, -3.243], [0.0, 6.115, -3.243], [0.0, 10.701, -1.081], [0.0, 4.586, -1.081], [-2.162, 9.172, -1.081], [-2.162, 3.057, -1.081], [-2.162, 7.643, 1.081], [2.162, 7.643, 1.081], [-4.324, 6.115, 1.081], [0.0, 6.115, 1.081], [0.0, 10.701, 3.243], [0.0, 4.586, 3.243], [-2.162, 9.172, 3.243], [-2.162, 3.057, 3.243], [-2.162, 7.643, 5.405], [2.162, 7.643, 5.405], [-4.324, 6.115, 5.405], [0.0, 6.115, 5.405], [2.164, 9.172, 7.559], [0.001, 4.576, 7.542], [0.005, 10.691, 7.544], [-2.159, 9.145, 7.606], [0.007, 6.076, 9.653], [0.007, 12.192, 9.655], [2.17, 7.713, 9.753], [-2.156, 7.771, 9.882], [0.081, 4.662, 11.94], [-0.066, 10.773, 11.937], [0.164, 7.741, 12.067], [-0.15, 1.628, 12.072], [-2.153, 9.117, 12.066], [-2.152, 4.487, 13.896], [-0.043, 6.216, 14.133], [0.061, 0.077, 14.135], [-2.155, 7.645, 14.1], [2.166, 4.668, 14.099], [-0.074, 9.034, 14.24], [0.081, 2.904, 14.247], [2.168, 7.657, 14.177], [-2.148, 5.979, 15.986], [2.153, 6.133, 16.206], [-0.013, 7.629, 16.258], [0.023, 1.494, 16.258], [0.008, 10.695, 16.158], [0.006, 4.584, 16.157], [2.158, 3.098, 16.184], [-2.14, 3.117, 16.128], [-0.012, 9.263, 18.287], [0.018, 3.13, 18.275], [-2.156, 4.608, 18.253], [2.164, 4.59, 18.31], [-2.159, 7.625, 18.243], [2.167, 7.672, 18.261], [-0.022, -0.085, 18.292], [0.028, 6.054, 18.284], [-2.14, 6.17, 20.327], [2.151, 6.199, 20.355], [0.006, 7.669, 20.331], [0.003, 1.52, 20.328], [0.025, 10.708, 20.391], [-0.004, 4.591, 20.369], [2.147, 2.968, 20.329], [-2.141, 3.03, 20.328]]}}], "notes_on_the_results": {"notes": ["in cell 1 the two interfaces together are rich in the semiconductor's anions, as the search could choose among a face's endings and add atoms; a real contact with fewer to draw on could have another barrier", "a negative interface energy may mean that the two crystals gain by reacting, or may come from where a free chemical potential was put in its range. The barrier is that of the arrangements found, and another search could give a different one", "the search could add or remove atoms at the chemical potentials given, as if from a reservoir, and the interface energy includes what that gained; had the two crystals been their only source, with pure elements left over, the same cells would give 0.83 J/m², or less if those elements reacted in turn", "the calculated gap is 0.2 to 0.4 eV narrower than the measured one"]}, "run_times": ["structure search with the learned potential PET-MAD, 2 runs (97 to 159 atoms): 484 to 689 s each on 16 vCPUs (AMD EPYC).", "r²SCAN relaxation in our DFT code (97 atoms): 279 s on 16 vCPUs (Intel Xeon).", "r²SCAN single point in our DFT code (97 atoms): 1,466 s on 16 vCPUs (Intel Xeon)."]}